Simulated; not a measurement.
{"formula": "C10H12ClN3O", "space_group": "P-1", "property": "point defect", "of": {"defect": "C vacancy", "site": ["C", "2i", 0.4701, 0.3579, 0.614]}, "method": {"name": "r²SCAN+rVV10 supercell at one k-point, searched from several starting structures in PBEsol, corrected for its size, and set against HSE06's band edges", "program": "VASP 6.6.1, with our DFT code for the band edges and the permittivity, and pydefect 0.10.1 for the correction"}, "notes": ["Charges from +2 to −2 were calculated, in a supercell of 108 atoms whose images lie 8.9 Å apart. There, at one mean-value k-point, away from Γ, VASP relaxed 16 defect structures with PBEsol, and then, with r²SCAN+rVV10, the best at each charge that the defect held. A relaxation stops, often at its first step in the second functional, once it is predicted to gain under 4 meV more in the first or 8 meV in the second, and that gain is counted. One that runs out of steps may have up to 50 meV left. The size correction (after Kumagai and Oba) uses a static permittivity of 3.1 to 4.7 by axis. Of three sites it is on the one that is lowest at a charge of 0, by 0.22 and 0.32 eV in PBEsol. Its other charges were started only there, and on another site its levels may differ. Of the ten sites that C has, only three were calculated.", "Only the nearest neighbours are listed, so longer bonds may be left out.", "The remaining notes are on the crystal's structure and ground state.", "In a crystal of molecules, the gap in r²SCAN+rVV10 was typically 35 to 45% narrower than by G₀W₀ in our tests."], "caution": "Some of these results are doubtful; see the notes after them.", "values": {"stable_charges": null, "transition_levels": null, "formation_energy_with_fermi_level_at_valence_band_top_eV": null, "formation_energy_with_fermi_level_in_mid_gap_eV": null}, "structure": {"cell": {"a": 6.986, "b": 7.813, "c": 10.041, "alpha": 89.04, "beta": 71.56, "gamma": 73.22}, "sites": [["C", "2i", 0.0184, 0.0013, 0.2525], ["C", "2i", 0.0269, 0.1222, 0.6511], ["C", "2i", 0.0701, 0.7996, 0.7373], ["C", "2i", 0.0778, 0.6968, 0.3066], ["C", "2i", 0.166, 0.9434, 0.1181], ["C", "2i", 0.177, 0.1028, 0.0435], ["C", "2i", 0.2218, 0.6395, 0.1713], ["C", "2i", 0.2684, 0.7626, 0.0745], ["C", "2i", 0.3142, 0.2548, 0.8385], ["C", "2i", 0.4701, 0.3579, 0.614], ["H", "2i", 0.0115, 0.3721, 0.0931], ["H", "2i", 0.0355, 0.7339, 0.6559], ["H", "2i", 0.0471, 0.5966, 0.38], ["H", "2i", 0.142, 0.0824, 0.5465], ["H", "2i", 0.241, 0.7566, 0.7194], ["H", "2i", 0.297, 0.4972, 0.1435], ["H", "2i", 0.3321, 0.4115, 0.5798], ["H", "2i", 0.3787, 0.7193, 0.9687], ["H", "2i", 0.398, 0.9782, 0.8567], ["H", "2i", 0.3943, 0.6985, 0.4792], ["H", "2i", 0.4972, 0.4655, 0.6665], ["H", "2i", 0.4846, 0.9153, 0.3303], ["O", "2i", 0.2131, 0.4064, 0.8952], ["N", "2i", 0.0423, 0.2454, 0.1248], ["N", "2i", 0.3039, 0.1007, 0.912], ["N", "2i", 0.4439, 0.2165, 0.706], ["Cl", "2i", 0.3932, 0.2123, 0.308]], "relaxed_in": "r²SCAN+rVV10", "starting_structure": "a measured one from the Crystallography Open Database"}, "ground_state": {"method": "r²SCAN+rVV10", "program": "our DFT code", "energy_above_hull_meV_per_atom": 151, "magnetic_order": "none"}, "notes_on_the_results": {"notes": ["The band edges are HSE06's, by our DFT code, 4.1 eV apart. Aligned by the mean electrostatic potential, HSE06's valence-band top lies 0.53 eV below r²SCAN+rVV10's, and its conduction-band bottom 0.35 eV above r²SCAN+rVV10's, whose gap is 3.25 eV with the supercell's settings. Unless it is said below, a deep level stays put while those edges move, so its depth changes by that edge's shift.", "The defect's levels aren't settled, since the perfect crystal itself may gain by the distortion that the defect sets off.", "What follows is what came out all the same, and none of it is settled. As the Fermi level rises through the gap, the defect's charge goes from +2 to 0. (+2/0) lies 0.43 eV above the valence-band top and 3.70 eV below the conduction-band bottom. It takes more than one electron at once (negative U), and there the charge +1 lies 0.36 eV higher.", "At a charge of 0, one H atom nearby moves 2.4 Å, into the empty site, and then has 1 H at 0.76 Å, while one other H atom moves 1.5 Å, and 4 atoms have between them formed 1 H–H bond of 0.76 Å and 1 H–N bond of 1.01 Å. At a charge of +2, one H atom nearby moves 2.6 Å, into the empty site, and then has 1 H at 0.76 Å, while 2 other H atoms move 1.6 to 1.7 Å, and 8 atoms have between them formed 1 H–H bond of 0.76 Å, 1 H–N bond of 1.01 Å, 1 Cl–H bond of 1.29 Å and 1 C–Cl bond of 1.87 Å.", "Formation energy, not settled: 0.52 eV with the Fermi level in mid-gap (−0.35 eV at the valence-band top and 0.52 eV at the conduction-band bottom), with a chemical potential, counted from the element at 0 K, of 0.00 eV for C, in equilibrium with elemental C, solid NH₃ from the Materials Project and solid CH₄ from the Materials Project. By these energies the crystal can't form from Cl₂, H₂, N₂ and O₂ at 1000 K and 1 bar (−1.20 eV for Cl, −0.71 eV for H, −1.03 eV for N and −1.10 eV for O), so, of the growths that its competing phases allow, the one that needs the least of those gases is taken, whether or not it is the best. Where the energy is below zero, the defect would form until it had moved the Fermi level. These energies put the crystal 151 meV per atom above its competing phases of other formulas, so it is taken as level with them, which narrows the chemical potentials' range or fixes them.", "At a charge of +2 the defect can capture an electron from the conduction-band bottom, which frees 3.34 eV. Its luminescence isn't settled, since with the atoms held the charge of +1 didn't stay on the defect, so these numbers are only for information. The atoms then move, by 7.4 amu^½ Å in mass-weighted distance, and give 1.84 eV to phonons, so the emission peaks at 1.51 eV. Of that relaxation, 0.14 eV is the correction for the cell's size, mostly for the ions' polarisation beyond it. The motion and its forces are only those within the cell. By the forces that set off that motion, the phonons' mean energy is 63 meV, and so the Huang–Rhys factor is 29. That makes the band 0.80 eV wide at half its height in the cold, and 0.88 eV at 300 K. The two states' parabolas cross 0.31 eV up, which is the classical barrier to capture without light. Any error in HSE06's gap passes into these energies. This capture is at the level (+2/+1), 0.79 eV above the valence-band top and 3.34 eV below the conduction-band bottom. That isn't among the levels above, since the state at a charge of +1 misses being stable by 0.36 eV where it comes nearest. In that state, with one unpaired electron and 32% of the atoms' spin on one C, one H atom nearby moves 2.4 Å, into the empty site, and then has 1 H at 0.77 Å, while one other H atom moves 1.7 Å, and 6 atoms have between them formed 1 H–H bond of 0.77 Å, 1 H–N bond of 1.01 Å and 1 Cl–H bond of 1.32 Å."], "on_the_method": {"known_error": "This sort of defect wasn't checked systematically, but donors' levels deeper than 0.1 eV were 0.4 eV from measured ones on average, and anion vacancies' 0.6 eV; formation energies were 0.5 eV off for Schottky and Frenkel pairs, nearly all in halides, and a like calculation of neutral oxygen vacancies was 0.8 eV off."}}, "run_times": {"this_property": ["Our DFT code, r²SCAN single point, 2 runs (54 atoms): 6 s (18 k-points) and 17 s (90 k-points) on 16 vCPUs.", "Our DFT code, r²SCAN single point with band energies, 3 runs (54 atoms): from 11 s (18 k-points, bands at 51 k-points) to 21 s (60 k-points, bands at 4 k-points) on 16 vCPUs, summing to 53 s.", "Our DFT code, HSE06 single point with band energies (54 atoms, 12 k-points, bands at 3 k-points): 3.6 min on 16 vCPUs (Intel Xeon).", "Our DFT code, r²SCAN DFPT Γ-point phonons, permittivity and Born charges with their ground state (54 atoms, 18 k-points, further k-points of its own for the field's response): 77 s on 16 vCPUs (AMD EPYC).", "pydefect, finite-size charge corrections, 17 runs: 2 s each on 4 vCPUs (AMD EPYC), summing to 34 s.", "Its runs, timed or not, include those on the perfect crystal, and any on an element, but not those behind its hull of competing phases."]}}